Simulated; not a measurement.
{"material": "amorphous SiO₂/largely crystalline HfO₂ with an oxide layer of 75% Dy and 25% Ba", "family": "dipole layers between amorphous silica and largely crystalline hafnia", "design": {"dopant": "Dy", "codopant": "Ba", "share": 25}, "added_cations_1e14_per_cm2": {"Ba": 1.81, "Dy": 5.44}, "method": "Learned potentials made this structure. NEP89 quenched the two films, and PET-MAD relaxed them, and then, with every mass set to 25 u, melted the middle of the stack at 5000 K, held it at 3200 K for 4.5 ps, cooled it to 1400 K in 9 ps and then to 100 K, and relaxed it. r²SCAN in our DFT code at 500 eV (PAW, Γ point, dipole correction) then relaxed it for up to 12 steps, towards 0.12 eV/Å. Atoms tagged 0 stayed where the potentials put them, and those tagged 2 moved as one body. The undoped stacks' and crystalline oxides' values were calculated beforehand in our DFT code, with the same PAW files. A threshold shift is the vacuum step of a blank, which is the same stack with a layer of HfO₂, less this stack's. The learned potential is poor for open 4f shells, so it melted Y in place of Dy, and only the DFT relaxation tells the two apart. There Dy is trivalent, with its 4f electrons held in the core, so their levels are left out of the gap.", "check_against_measurements": "This method missed its check: for six elements, differences between mean shifts were 0.32 V off, where 0.25 was allowed and predicting no change gives 0.44. That supports a large change's direction, and not its size. The other quantities are unchecked. No measured shift was compared for Ba. Measured with Dy alone, in other stacks: about −0.25 V from a 1 nm cap, of which an unknown share reached the interface (Van Elshocht et al., Journal of Vacuum Science and Technology B 27, 209, 2009).", "limits": "There is no silicon channel, gate metal or fixed charge, and the layer was put at the interface by hand. The potentials have no explicit long-range electrostatics. PET-MAD's energies favour large dipoles more than r²SCAN's do, so it probably exaggerates differences between layers. The slab's free faces can set its gap. The melt's height is fixed by an assumed volume for each oxide, which the added thickness mostly repeats.", "note": "This is one small glass. Its step scatters from glass to glass by 0.6 to 1.2 V, depending on the layer, so only the mean of many is a prediction. A state's shares are as our DFT code divides it among the atoms, and another division would give other shares.", "caution": "Some of these results are doubtful; see the notes after them.", "zero_of_the_shifts": "The blank only adds HfO₂ to HfO₂, which should shift nothing, yet its vacuum step lies 0.26 ± 0.05 V from that of the stack with no layer, for an unknown cause. So the zero of these shifts is unsure by about that much, and those from the blank were mostly more negative than the measured ones.", "threshold_shift_of_all_cells_V": {"mean": -0.667, "standard_error": 0.075, "cells": 128, "mean_from_the_stack_with_no_layer": -0.402}, "r2SCAN": {"vacuum_step_hafnia_less_silica_eV": 0.037, "slab_gap_eV": 3.672, "highest_filled_state_shares": {"O": 0.95, "Si": 0.0, "Hf": 0.05, "Dy": 0.0, "Ba": 0.0}, "lowest_empty_state_shares": {"O": 0.63, "Si": 0.07, "Hf": 0.06, "Dy": 0.22, "Ba": 0.01}, "threshold_shift_V": -0.81, "largest_force_left_eV_per_angstrom": 0.119, "dopants": {"Ba": {"effective_coordination_number": 6.82, "oxygen_bond_angstrom": 2.698, "share_of_its_oxygens_on_Si": 0.33, "share_of_its_oxygens_on_Hf": 0.8}, "Dy": {"effective_coordination_number": 5.48, "oxygen_bond_angstrom": 2.277, "share_of_its_oxygens_on_Si": 0.39, "share_of_its_oxygens_on_Hf": 0.74}}, "Si_O_Si_bridges": 41, "oxygens_on_one_Si": 14, "O_O_bonds": 0}, "structure_from_the_learned_potentials": {"cell_angstrom": [10.5, 10.5, 30.0], "elements": "O O O O O O Si O O O O Si O Si O O O O O O Si Si O O O Si O O Si Si O O Si O O O Si Si O O O Si O Si O Si O O O O O Si Si Si O O Si Si O Si O Si O Si O O O Si O O O Si O O O Hf O O O Hf Hf Hf O O O Hf Hf O O O O O O O O O O O Hf O O Hf O Hf O Hf O O Hf Hf O O Hf O O Hf Hf Hf O O O O O Hf Hf Hf O O O O O O Hf O O O Hf Hf O O Hf Hf O O O Dy O O Dy Dy Ba O O Dy O O Dy Ba Dy O O O O", "tags": "1000110101101101010001000110101111010011010010111001100011011011001000101211222212112122121222211111122121122121211221122221211112122112111222121111111111111111111", "positions_angstrom": [[10.471, 8.334, 18.306], [0.661, 9.747, 8.457], [6.392, 0.08, 6.192], [7.056, 6.276, 8.082], [3.671, 0.596, 17.049], [6.606, 4.29, 9.857], [3.548, 4.322, 8.704], [3.222, 2.761, 13.726], [1.014, 5.761, 5.834], [1.894, 8.997, 10.82], [0.571, 4.903, 13.746], [2.032, 4.522, 6.133], [4.415, 7.314, 11.754], [7.64, 9.083, 9.879], [0.21, 8.219, 6.339], [8.812, 2.12, 9.753], [8.786, 9.761, 7.182], [3.745, 5.459, 9.838], [6.623, 9.384, 8.607], [3.448, 2.837, 9.352], [7.683, 5.137, 9.013], [5.68, 8.26, 12.205], [4.848, 4.446, 7.735], [6.923, 8.059, 6.257], [3.56, 4.6, 5.482], [9.813, 6.849, 9.635], [5.265, 4.88, 11.988], [0.083, 6.417, 8.246], [1.579, 10.159, 9.732], [8.781, 2.547, 8.207], [6.626, 8.408, 10.906], [2.656, 5.322, 12.107], [0.963, 7.466, 17.313], [6.577, 7.743, 13.425], [0.452, 0.403, 6.079], [2.914, 5.333, 14.692], [10.4, 6.648, 6.636], [6.131, 1.59, 6.76], [0.287, 7.034, 10.912], [9.263, 3.125, 14.289], [1.228, 3.154, 5.684], [1.882, 5.784, 13.444], [7.602, 1.926, 7.319], [0.953, 1.858, 6.645], [8.893, 8.164, 9.402], [5.069, 4.354, 6.128], [8.756, 5.713, 10.075], [5.233, 9.725, 12.857], [5.576, 2.336, 11.404], [2.431, 1.623, 7.255], [10.278, 2.245, 7.7], [3.045, 3.709, 15.052], [9.487, 1.02, 10.718], [3.51, 1.493, 8.447], [5.62, 2.829, 5.808], [5.017, 1.381, 7.913], [8.331, 2.527, 13.073], [6.27, 3.765, 11.347], [8.871, 6.285, 6.149], [4.053, 5.768, 11.396], [0.588, 0.767, 10.466], [7.275, 6.494, 6.491], [7.63, 3.735, 12.27], [0.908, 8.195, 11.866], [2.263, 4.556, 7.745], [8.531, 4.134, 8.075], [8.427, 10.311, 10.633], [10.399, 9.663, 7.012], [6.222, 5.468, 5.736], [3.064, 0.186, 9.256], [6.177, 8.279, 16.076], [7.186, 9.444, 7.072], [9.15, 9.393, 20.111], [4.012, 10.177, 24.506], [1.883, 6.557, 18.292], [9.61, 4.947, 15.547], [9.249, 2.53, 22.505], [7.509, 7.737, 24.461], [7.514, 10.18, 24.509], [5.76, 3.778, 24.089], [0.313, 10.436, 19.158], [7.511, 1.119, 22.984], [0.353, 0.078, 17.047], [7.462, 1.361, 20.92], [4.01, 2.484, 24.456], [6.73, 9.353, 14.642], [4.015, 6.364, 22.983], [9.262, 0.0, 22.695], [6.782, 3.206, 17.002], [4.009, 4.927, 24.514], [7.515, 3.696, 19.762], [2.255, 2.524, 22.504], [0.515, 4.924, 24.518], [9.257, 7.778, 22.503], [5.764, 0.001, 22.692], [5.814, 1.246, 18.742], [8.81, 6.376, 18.597], [1.607, 3.157, 15.678], [2.363, 7.434, 20.122], [6.171, 6.19, 18.455], [4.083, 1.264, 20.836], [5.764, 9.029, 24.081], [5.758, 2.527, 22.501], [5.681, 2.613, 20.361], [7.51, 4.929, 24.518], [9.325, 2.676, 20.405], [4.246, 3.674, 19.671], [0.505, 2.482, 24.459], [9.259, 3.779, 24.093], [7.537, 10.435, 19.434], [5.763, 5.248, 22.699], [1.781, 1.49, 18.638], [7.512, 6.367, 22.989], [4.044, 8.064, 18.994], [1.972, 9.402, 19.866], [2.265, 9.026, 24.081], [0.516, 6.361, 22.986], [9.319, 7.39, 20.242], [7.344, 1.366, 13.503], [2.271, 7.773, 22.497], [7.504, 2.486, 24.461], [4.019, 7.735, 24.454], [9.263, 5.252, 22.706], [5.676, 7.251, 20.13], [4.011, 1.115, 22.981], [5.314, 1.91, 16.846], [0.285, 3.867, 20.144], [7.908, 5.738, 15.995], [0.571, 6.686, 20.832], [0.52, 7.732, 24.453], [7.757, 9.862, 17.604], [2.263, 5.246, 22.696], [9.262, 9.03, 24.086], [7.524, 6.686, 20.88], [5.828, 0.729, 15.349], [0.513, 10.173, 24.512], [7.634, 4.769, 18.025], [1.863, 1.257, 16.641], [6.061, 9.214, 19.965], [2.26, 10.498, 22.692], [0.511, 1.114, 22.986], [2.261, 3.778, 24.089], [1.176, 0.714, 14.656], [5.764, 7.776, 22.497], [9.574, 1.818, 12.171], [5.112, 1.362, 13.188], [1.881, 8.324, 16.288], [9.191, 1.308, 18.899], [0.898, 2.475, 13.522], [3.996, 10.252, 19.202], [4.262, 6.732, 16.734], [9.451, 3.935, 17.141], [4.169, 3.45, 16.148], [0.382, 9.153, 14.799], [0.394, 1.227, 20.858], [3.971, 6.435, 20.892], [2.214, 2.914, 20.29], [8.688, 1.412, 16.343], [8.229, 7.829, 16.952], [10.485, 9.214, 12.641], [1.602, 7.396, 13.214], [10.429, 6.746, 16.191], [8.676, 9.196, 15.1]]}, "structure_after_r2SCAN": {"cell_angstrom": [10.5, 10.5, 30.0], "elements": "O O O O O O Si O O O O Si O Si O O O O O O Si Si O O O Si O O Si Si O O Si O O O Si Si O O O Si O Si O Si O O O O O Si Si Si O O Si Si O Si O Si O Si O O O Si O O O Si O O O Hf O O O Hf Hf Hf O O O Hf Hf O O O O O O O O O O O Hf O O Hf O Hf O Hf O O Hf Hf O O Hf O O Hf Hf Hf O O O O O Hf Hf Hf O O O O O O Hf O O O Hf Hf O O Hf Hf O O O Dy O O Dy Dy Ba O O Dy O O Dy Ba Dy O O O O", "tags": "1000110101101101010001000110101111010011010010111001100011011011001000101211222212112122121222211111122121122121211221122221211112122112111222121111111111111111111", "positions_angstrom": [[10.144, 8.156, 18.048], [0.661, 9.747, 8.457], [6.392, 0.08, 6.192], [7.056, 6.276, 8.082], [3.365, 0.349, 16.951], [6.597, 4.284, 9.842], [3.548, 4.322, 8.704], [3.056, 2.616, 13.715], [1.014, 5.761, 5.834], [1.868, 9.005, 10.851], [0.472, 4.724, 13.627], [2.032, 4.522, 6.133], [4.299, 7.315, 11.657], [7.615, 9.033, 9.879], [0.21, 8.219, 6.339], [8.8, 2.094, 9.741], [8.786, 9.761, 7.182], [3.708, 5.464, 9.814], [6.623, 9.384, 8.607], [3.448, 2.837, 9.352], [7.683, 5.137, 9.013], [5.587, 8.203, 12.14], [4.848, 4.446, 7.735], [6.923, 8.059, 6.257], [3.56, 4.6, 5.482], [9.806, 6.835, 9.632], [5.246, 4.916, 11.956], [0.083, 6.417, 8.246], [1.571, 10.152, 9.747], [8.781, 2.547, 8.207], [6.613, 8.325, 10.89], [2.624, 5.239, 12.086], [0.71, 7.229, 17.225], [6.391, 7.599, 13.378], [0.452, 0.403, 6.079], [2.763, 5.161, 14.68], [10.4, 6.648, 6.636], [6.131, 1.59, 6.76], [0.302, 7.019, 10.876], [9.152, 2.983, 14.292], [1.228, 3.154, 5.684], [1.77, 5.635, 13.399], [7.602, 1.926, 7.319], [0.953, 1.858, 6.645], [8.873, 8.135, 9.376], [5.069, 4.354, 6.128], [8.754, 5.7, 10.077], [5.145, 9.658, 12.768], [5.505, 2.357, 11.413], [2.431, 1.623, 7.255], [10.278, 2.245, 7.7], [2.849, 3.542, 15.051], [9.444, 0.977, 10.706], [3.51, 1.493, 8.447], [5.62, 2.829, 5.808], [5.017, 1.381, 7.913], [8.211, 2.484, 13.052], [6.224, 3.771, 11.336], [8.871, 6.285, 6.149], [3.991, 5.748, 11.381], [0.558, 0.757, 10.479], [7.275, 6.494, 6.491], [7.596, 3.729, 12.242], [0.89, 8.146, 11.886], [2.263, 4.556, 7.745], [8.531, 4.134, 8.075], [8.393, 10.269, 10.61], [10.399, 9.663, 7.012], [6.222, 5.468, 5.736], [3.064, 0.186, 9.256], [5.95, 7.916, 16.057], [7.186, 9.444, 7.072], [8.775, 8.99, 19.981], [3.62, 9.731, 24.492], [1.525, 6.299, 18.262], [9.391, 4.689, 15.593], [8.856, 2.084, 22.491], [7.116, 7.29, 24.447], [7.122, 9.733, 24.495], [5.367, 3.332, 24.075], [-0.028, 10.096, 19.064], [7.119, 0.673, 22.97], [0.091, -0.106, 16.933], [7.084, 0.942, 20.888], [3.617, 2.038, 24.442], [6.493, 9.101, 14.721], [3.622, 5.918, 22.969], [8.869, -0.446, 22.681], [6.509, 2.896, 17.008], [3.616, 4.481, 24.5], [7.175, 3.311, 19.746], [1.862, 2.078, 22.49], [0.122, 4.478, 24.505], [8.864, 7.332, 22.489], [5.371, -0.445, 22.678], [5.449, 0.906, 18.712], [8.471, 6.117, 18.595], [1.385, 3.026, 15.651], [1.984, 7.076, 20.138], [5.796, 5.775, 18.498], [3.724, 0.837, 20.82], [5.372, 8.583, 24.067], [5.365, 2.081, 22.487], [5.319, 2.222, 20.368], [7.117, 4.482, 24.504], [8.956, 2.268, 20.403], [3.867, 3.254, 19.677], [0.112, 2.035, 24.445], [8.866, 3.332, 24.079], [7.168, 10.089, 19.335], [5.371, 4.802, 22.685], [1.54, 1.073, 18.653], [7.119, 5.921, 22.975], [3.684, 7.737, 19.041], [1.571, 9.026, 19.829], [1.873, 8.58, 24.068], [0.123, 5.915, 22.972], [8.894, 7.025, 20.314], [7.166, 1.399, 13.513], [1.878, 7.327, 22.483], [7.112, 2.039, 24.448], [3.626, 7.288, 24.44], [8.87, 4.805, 22.693], [5.297, 6.878, 20.147], [3.619, 0.669, 22.967], [5.038, 1.618, 16.833], [-0.083, 3.45, 20.139], [7.674, 5.45, 16.016], [0.176, 6.323, 20.801], [0.127, 7.286, 24.439], [7.377, 9.626, 17.46], [1.87, 4.8, 22.682], [8.87, 8.584, 24.073], [7.132, 6.241, 20.888], [5.611, 0.503, 15.302], [0.12, 9.727, 24.498], [7.331, 4.464, 18.05], [1.594, 1.111, 16.62], [5.772, 8.811, 19.888], [1.867, 10.052, 22.679], [0.118, 0.668, 22.972], [1.868, 3.331, 24.075], [0.999, 0.583, 14.644], [5.372, 7.33, 22.483], [9.437, 1.727, 12.172], [5.005, 1.269, 13.156], [1.679, 8.063, 16.229], [8.851, 0.95, 18.847], [0.764, 2.344, 13.481], [3.573, 9.938, 19.128], [3.995, 6.472, 16.761], [9.203, 3.666, 17.174], [3.927, 3.208, 16.174], [0.176, 9.029, 14.836], [0.016, 0.807, 20.828], [3.58, 6.037, 20.874], [1.846, 2.499, 20.32], [8.412, 1.188, 16.271], [8.056, 7.562, 16.93], [10.442, 9.149, 12.649], [1.524, 7.263, 13.196], [10.199, 6.49, 16.117], [8.459, 8.958, 15.07]]}, "notes_on_the_results": {"known_limit": "Where our DFT code holds a lanthanide's 4f shell in the core, it uses pslibrary's PAW files with an added f projector. That projector was set by agreement with VASP, so a repeat in VASP isn't wholly independent. "}, "run_times": ["melt and quench of 2 cells with the learned potential PET-MAD, 64 runs (163 atoms): 2,041 to 4,757 s each on 4 vCPUs (AMD EPYC, Intel Xeon).", "r²SCAN relaxation in our DFT code, 128 runs (163 atoms): 119 to 1,450 s each on 16 vCPUs (AMD EPYC, Intel Xeon).", "HSE06 single point in our DFT code, 4 runs (163 atoms): 458 to 1,595 s each on 16 vCPUs (AMD EPYC, Intel Xeon)."]}